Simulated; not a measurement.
{"formula": "Pb3O2(SO4)", "space_group": "P2_1/m", "property": "effective masses", "method": {"name": "r²SCAN+rVV10 without spin–orbit coupling or phonons, as the bare bands' conductivity masses, averaged over each edge's carriers at 300 K", "program": "The DFT code and BoltzTraP2 26.3.1"}, "notes": ["A carrier's mass is the harmonic mean over directions.", "The distance to the next band is the least at one k-point, among the states within 0.1 eV of the edge.", "Spin–orbit coupling on its heavy atoms can change the masses markedly.", "Values are capped at 50 mₑ. A heavier mass is only rough, and the interpolation's noise can make it far too light.", "Coordinates of k are in the reciprocal axes of the conventional cell.", "The remaining notes are on the crystal's structure and ground state.", "The gap in r²SCAN+rVV10 is typically 20 to 30% too narrow, by our tests.", "With spin–orbit coupling a gap in r²SCAN+rVV10 is usually too narrow, so it needn't be nearer the real one than the gap without."], "caution": "Some of these results are doubtful; see the notes after them.", "values": {"electron_mass_mₑ": 1.3, "electron_masses_by_direction_mₑ": {"along b": 0.73, "at 17° from the normal to the ab plane": 1.3, "at 17° from a": 4.1}, "electron_density_of_states_mass_mₑ": 2.8, "effective_density_of_conduction_states_at_300_K_per_cm3": 1.2e+20, "conduction_bottom_at": "near k = (0.5, 0.13, 0)", "distance_to_the_next_conduction_band_eV": 0.36, "hole_mass_mₑ": 3.0, "hole_masses_by_direction_mₑ": {"along a": 1.6, "along b": 2.7, "normal to the ab plane": "over 50"}, "hole_density_of_states_mass_mₑ": 7.4, "effective_density_of_valence_states_at_300_K_per_cm3": 5.1e+20, "valence_top_at": "near k = (0, 0.29, 0.06)", "distance_to_the_next_valence_band_eV": 0.08}, "structure": {"cell": {"a": 7.12, "b": 5.747, "c": 7.996, "beta": 101.55}, "sites": [["Pb", "2e", 0.0829, 0.25, 0.373], ["Pb", "2e", 0.225, 0.25, 0.8473], ["Pb", "2e", 0.6035, 0.25, 0.4166], ["S", "2e", 0.6993, 0.25, 0.859], ["O", "2e", 0.8216, 0.25, 0.726], ["O", "2e", 0.8241, 0.25, 0.0294], ["O", "4f", 0.1762, 0.0011, 0.6198], ["O", "4f", 0.4267, 0.5412, 0.1653]], "relaxed_in": "r²SCAN+rVV10", "starting_structure": "a measured one from the Crystallography Open Database"}, "ground_state": {"method": "r²SCAN+rVV10", "program": "dft", "energy_above_hull_meV_per_atom": 4, "magnetic_order": "none"}, "notes_on_the_results": {"notes": ["Holes, whose edge lies at a point near k = (0, 0.29, 0.06): 1.64 mₑ along a, 2.74 along b and 52 normal to the ab plane, with a harmonic mean of 3.01. Their density-of-states mass, with all bands and valleys, is 7.42 mₑ. At the edge's own wavevector, the next band lies 0.53 eV lower. Among the states within 0.1 eV of the edge, that vertical distance falls to about 0.08 eV."], "on_the_method": {"known_error": "We have no test on bands as narrow as its holes', whose masses depend strongly on the functional, and whose real carriers often hop as small polarons."}}, "run_times": {"this_property": ["r²SCAN+rVV10 single point with band energies, 6 runs (20 atoms, 36 k-points): from 10 s (bands at 55 k-points) to 22 s (bands at 320 k-points) on 16 vCPUs (AMD EPYC), summing to 1.9 min.", "r²SCAN+rVV10 single point with band energies (20 atoms, 36 k-points, bands at 2 k-points): 13 s on 4 vCPUs (AMD EPYC).", "BoltzTraP2, band interpolation and Boltzmann transport (20 atoms, 5 bands, 817 irreducible k-points): 33 s on 4 vCPUs (Intel Xeon).", "Together these used 34 vCPU-minutes."]}}